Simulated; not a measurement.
{"formula": "Np(BH4)3", "space_group": "Fm-3c", "property": "effective masses", "method": {"name": "r²SCAN without spin–orbit coupling or phonons, as the bare bands' conductivity masses, averaged over each edge's carriers at 300 K", "program": "The DFT code and BoltzTraP2 26.3.1"}, "notes": ["The distance to the next band is the least at one k-point, among the states within 0.1 eV of the edge.", "A density-of-states mass is that of one band with both spins which would hold as many carriers.", "The moments are held in their order, which a real crystal may have lost at 300 K. Another order, even of nearly the same energy, can halve or double a heavy mass.", "Values are capped at 50 mₑ. A heavier mass is only rough, and the interpolation's noise can make it far too light.", "In reality an actinide's 5f bands are much changed by spin–orbit coupling and by correlation, which are left out, so the figures for any edge that is made of them are only a rough guide.", "Coordinates of k are in the reciprocal axes of the conventional cell.", "The remaining notes are on the crystal's structure and ground state.", "A partly filled 5f shell has several states in r²SCAN, and a calculation can end in one that is up to 0.1 eV per atom above the lowest, with another gap and another ranking of the magnetic orders.", "The ground state's moments on neptunium are the spins alone, without the orbital moments that spin–orbit coupling brings. The real moments on neptunium, and their order, may be quite different, or they may vanish.", "r²SCAN puts the filled 5f levels of neptunium too high and the empty ones too low, so the real gap may be much wider than r²SCAN's.", "With spin–orbit coupling a gap in r²SCAN is usually too narrow, so it needn't be nearer the real one than the gap without.", "r²SCAN can choose the wrong magnetic order, or give one to a crystal that really has none."], "caution": "Some of these results are doubtful; see the notes after them.", "structure": {"cell": {"a": 11.307}, "sites": [["Np", "8b", 0, 0, 0], ["B", "24c", 0.25, 0, 0], ["H", "96i", 0, 0.0902, 0.1895]], "relaxed_in": "r²SCAN", "starting_structure": "a calculated one from the Alexandria database"}, "values": {"electron_mass_mₑ": 15, "electron_density_of_states_mass_mₑ": 21, "effective_density_of_conduction_states_at_300_K_per_cm3": 2.4e+21, "conduction_bottom_at": "near k = (0.5, 0.5, 0)", "distance_to_the_next_conduction_band_of_its_spin_eV": 0.0, "distance_to_the_conduction_bottom_of_the_other_spin_eV": 0.71, "hole_mass_mₑ": "over 50", "hole_density_of_states_mass_mₑ": 28, "effective_density_of_valence_states_at_300_K_per_cm3": 3.7e+21, "valence_top_at": "Γ", "distance_to_the_next_valence_band_of_its_spin_eV": 0.0, "distance_to_the_valence_top_of_the_other_spin_eV": "over 3"}, "ground_state": {"method": "r²SCAN", "program": "dft", "energy_above_hull_meV_per_atom": 0, "magnetic_order": "ferromagnetic"}, "notes_on_the_results": {"notes": ["The valence band comes within 0.02 eV of its top at a point near k = (0.5, 0.5, 0) too.", "Holes, whose edge lies at Γ: 550 mₑ in all directions. Their band comes within 0.02 eV of that edge at a point near k = (0.5, 0.5, 0), where the gap counts as direct. Their density-of-states mass, that of one band with both spins which would hold as many carriers as all their valleys do, is 28.0 mₑ. At the edge's own wavevector, the next band of its spin lies 0.03 eV lower. Among the states within 0.1 eV of the edge, that vertical distance falls to zero. The other spin's edge lies about 3.08 eV lower.", "HSE06 puts the conduction bottom at Γ, so the electrons' masses may differ from these."], "on_the_method": {"known_error": "We have no test on magnets or on bands as narrow as its electrons' and holes', whose masses depend strongly on the functional, and whose real carriers often hop as small polarons."}}, "run_times": {"this_property": ["r²SCAN single point with band energies, 7 runs (32 atoms, 128 k-points, spin-polarised): from 9 s (bands at 2 k-points) to 83 s (bands at 320 k-points) on 16 vCPUs, summing to 3.3 min.", "BoltzTraP2, band interpolation and Boltzmann transport (32 atoms, 17 bands, 160 irreducible k-points): 11 s on 4 vCPUs (AMD EPYC).", "Together these used 54 vCPU-minutes."]}}